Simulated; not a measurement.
{"formula": "Sc2TiO5", "space_group": "Cmcm", "property": "effective masses", "method": {"name": "r²SCAN without spin–orbit coupling or phonons, as the bare bands' conductivity masses, averaged over each edge's carriers at 300 K", "program": "The DFT code and BoltzTraP2 26.3.1"}, "notes": ["A carrier's mass is the harmonic mean over directions.", "The distance to the next band is the least at one k-point, among the states within 0.1 eV of the edge.", "Coordinates of k are in the reciprocal axes of the conventional cell.", "The remaining notes are on the crystal's structure and ground state.", "In a wide-gap oxide of Ti, V, Nb, Ta, Mo or W, the gap in r²SCAN is typically 0 to 15% below the measured edge of absorption, by our tests."], "caution": "Some of these results are doubtful; see the notes after them.", "values": {"electron_mass_mₑ": 4.2, "electron_masses_by_direction_mₑ": {"along a": 1.9, "along b": 7.2, "along c": 20}, "electron_density_of_states_mass_mₑ": 8.9, "effective_density_of_conduction_states_at_300_K_per_cm3": 6.6e+20, "conduction_bottom_at": "near k = (0, 0.11, 0)", "distance_to_the_next_conduction_band_eV": 0.0, "hole_mass_mₑ": 1.6, "hole_masses_by_direction_mₑ": {"along c": 0.93, "along b": 2.2, "along a": 2.9}, "hole_density_of_states_mass_mₑ": 2.7, "effective_density_of_valence_states_at_300_K_per_cm3": 1.1e+20, "valence_top_at": "near k = (0.29, 0, 0)", "distance_to_the_next_valence_band_eV": 0.3}, "structure": {"cell": {"a": 3.872, "b": 10.256, "c": 10.063}, "sites": [["Sc", "8f", 0, 0.142, 0.0649], ["Ti", "4c", 0, 0.8222, 0.25], ["O", "4c", 0, 0.2634, 0.25], ["O", "8f", 0, 0.0488, 0.6205], ["O", "8f", 0, 0.2993, 0.5838]], "relaxed_in": "r²SCAN", "starting_structure": "a calculated one from the Open Quantum Materials Database"}, "ground_state": {"method": "r²SCAN", "program": "dft", "energy_above_hull_meV_per_atom": 7, "magnetic_order": "none"}, "notes_on_the_results": {"notes": ["The remaining notes are on the crystal's structure and ground state.", "The crystal lies 7 meV per atom above another structure of this formula, one from the Materials Project in space group Cmc2_1."], "on_the_method": {"known_error": "We have no test on bands as narrow as its electrons', whose masses depend strongly on the functional, and whose real carriers often hop as small polarons, while in our tests the holes' masses of nine semiconductors were 13% off HSE06's."}}, "run_times": {"this_property": ["r²SCAN single point with band energies, 5 runs (16 atoms, 48 k-points): from 7 s (bands at 66 k-points) to 17 s (bands at 320 k-points) on 16 vCPUs (AMD EPYC), summing to 65 s.", "r²SCAN single point with band energies (16 atoms, 48 k-points, bands at 2 k-points): 7 s on 4 vCPUs (AMD EPYC).", "BoltzTraP2, band interpolation and Boltzmann transport (16 atoms, 9 bands, 568 irreducible k-points): 8 s on 4 vCPUs (AMD EPYC).", "Together these used 18 vCPU-minutes."]}}